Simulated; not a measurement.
{"formula": "CuAs2O4", "space_group": "P4_2/mbc", "property": "phonon spectrum", "method": {"name": "harmonic phonons by finite displacements in r²SCAN", "program": "The DFT code for the forces and phonopy 4.13 for the interpolation, with our own scripts for the force constants and sums", "known_error": "In our tests of r²SCAN on magnetic insulators, mostly with a U, the highest optical frequency at Γ, without any longitudinal shift, was typically 1% from the measured one and at worst 35% (17 crystals), and the entropy, which lacks the spins' part, up to 22% too low (4)."}, "notes": ["The force constants are from frozen waves at 6 distinct wavevectors, on a superlattice that is at least 11 Å across.", "The LO–TO splitting is from Born charges and ε∞ found by perturbation theory with PBEsol+U, on the crystal as relaxed in PBEsol+U, with a U of 7 eV on Cu, so the longitudinal modes and the highest frequency are less sure than the rest.", "The sums over the modes are given whether or not the crystal survives to each temperature, and leave out anharmonicity, thermal expansion and the spins' part.", "An instability between the calculated wavevectors could be missed, as could a weak one to a uniform strain.", "The Debye temperature is that of a Debye spectrum with the same mean frequency, and can lie far from the usual one, which rests on the sound waves.", "The dispersion's lines are in the reciprocal axes of the conventional cell, and run from Γ up to the wave that doubles the primitive cell. A point with * is interpolated, which is least sure for the lowest branches, and can make a real mode imaginary. At ζ = 0 the longitudinal modes have their shift for that direction.", "The remaining notes are on the crystal's structure and ground state.", "r²SCAN can choose the wrong magnetic order, or give one to a crystal that really has none."], "caution": "The crystal's structure or ground state is in some doubt; see the notes after the results.", "values": {"has_imaginary_modes": false, "highest_frequency_cm-1": 784, "optical_frequencies_at_gamma_cm-1": [32, 50, 50, 57, 61, 66, 67, 67, 78, 78, 84, 102, 102, 116, 122, 122, 131, 131, 132, 134, 135, 165, 172, 175, 175, 184, 190, 190, 201, 222, 235, 248, 250, 250, 260, 269, 269, 270, 270, 305, 327, 374, 380, 380, 397, 401, 401, 412, 412, 422, 430, 438, 444, 444, 459, 485, 487, 487, 487, 491, 501, 501, 510, 511, 531, 562, 566, 566, 575, 588, 588, 623, 641, 705, 705, 749, 749, 753, 762, 782, 784], "frequencies_at_zone_boundary_cm-1": {"M": [23, 23, 39, 39, 47, 47, 51, 51, 54, 54, 74, 74, 89, 89, 102, 102, 122, 122, 125, 125, 132, 132, 133, 133, 168, 168, 173, 173, 190, 190, 192, 192, 228, 228, 254, 254, 254, 254, 261, 261, 270, 270, 315, 315, 384, 384, 390, 390, 401, 401, 412, 412, 430, 430, 444, 444, 444, 444, 485, 485, 487, 487, 501, 501, 511, 511, 526, 526, 566, 566, 569, 569, 589, 589, 629, 629, 715, 715, 758, 758, 769, 769, 780, 780], "X": [34, 34, 35, 35, 51, 51, 55, 55, 61, 61, 72, 72, 72, 72, 102, 102, 123, 123, 123, 123, 134, 134, 135, 135, 168, 168, 176, 176, 190, 190, 195, 195, 228, 228, 254, 254, 256, 256, 263, 263, 270, 270, 318, 318, 383, 383, 387, 387, 401, 401, 414, 414, 432, 432, 437, 437, 452, 452, 486, 486, 486, 486, 497, 497, 511, 511, 529, 529, 564, 564, 571, 571, 588, 588, 632, 632, 718, 718, 751, 751, 775, 775, 779, 779], "Z": [42, 42, 58, 58, 64, 64, 68, 68, 78, 78, 80, 80, 114, 114, 117, 117, 122, 122, 132, 132, 163, 163, 164, 164, 178, 178, 182, 182, 200, 200, 200, 200, 218, 218, 222, 222, 253, 253, 261, 261, 262, 262, 270, 270, 393, 393, 393, 393, 403, 403, 415, 415, 453, 453, 459, 459, 469, 469, 471, 471, 509, 509, 511, 511, 550, 550, 556, 556, 569, 569, 583, 583, 616, 616, 672, 672, 715, 715, 733, 733, 757, 757, 767, 767], "R": [49, 49, 52, 52, 62, 62, 65, 65, 80, 80, 81, 81, 114, 114, 114, 114, 129, 129, 129, 129, 162, 162, 163, 163, 182, 182, 182, 182, 197, 197, 198, 198, 221, 221, 221, 221, 256, 256, 258, 258, 266, 266, 267, 267, 394, 394, 395, 395, 406, 406, 408, 408, 456, 456, 458, 458, 468, 468, 472, 472, 508, 508, 509, 509, 554, 554, 554, 554, 574, 574, 576, 576, 633, 633, 644, 644, 726, 726, 742, 742, 753, 753, 761, 761], "A": [50, 50, 50, 50, 63, 63, 63, 63, 80, 80, 80, 80, 116, 116, 116, 116, 128, 128, 128, 128, 162, 162, 162, 162, 181, 181, 181, 181, 199, 199, 199, 199, 221, 221, 221, 221, 258, 258, 258, 258, 265, 265, 265, 265, 400, 400, 400, 400, 402, 402, 402, 402, 462, 462, 462, 462, 462, 462, 462, 462, 511, 511, 511, 511, 554, 554, 554, 554, 577, 577, 577, 577, 634, 634, 634, 634, 737, 737, 737, 737, 756, 756, 756, 756]}, "dispersion_cm-1": {"(ζ, 0, 0)": {"ζ = 0": [0, 0, 0, 32, 50, 50, 57, 61, 66, 67, 69, 79, 79, 84, 102, 102, 116, 122, 122, 131, 132, 133, 134, 135, 165, 172, 175, 182, 184, 190, 190, 201, 222, 235, 248, 250, 253, 260, 269, 269, 270, 270, 305, 327, 374, 380, 395, 397, 401, 401, 412, 414, 422, 430, 438, 444, 444, 459, 485, 487, 487, 487, 491, 501, 510, 511, 529, 531, 562, 566, 566, 575, 588, 588, 623, 641, 705, 740, 749, 753, 762, 769, 782, 784], "ζ = 1/4*": [18, 22, 26, 36, 45, 51, 59, 62, 63, 65, 70, 73, 75, 81, 102, 102, 119, 122, 122, 128, 132, 133, 135, 136, 165, 171, 175, 179, 189, 190, 190, 199, 224, 232, 250, 251, 255, 259, 266, 267, 270, 270, 310, 324, 376, 382, 392, 393, 401, 401, 413, 413, 426, 432, 436, 442, 446, 457, 485, 486, 487, 487, 493, 500, 510, 511, 529, 530, 563, 565, 568, 574, 588, 588, 625, 638, 709, 732, 749, 753, 767, 773, 780, 783], "ζ = 1/2": [34, 34, 35, 35, 51, 51, 55, 55, 61, 61, 72, 72, 72, 72, 102, 102, 123, 123, 123, 123, 134, 134, 135, 135, 168, 168, 176, 176, 190, 190, 195, 195, 228, 228, 254, 254, 256, 256, 263, 263, 270, 270, 318, 318, 383, 383, 387, 387, 401, 401, 414, 414, 432, 432, 437, 437, 452, 452, 486, 486, 486, 486, 497, 497, 511, 511, 529, 529, 564, 564, 571, 571, 588, 588, 632, 632, 718, 718, 751, 751, 775, 775, 779, 779]}, "(ζ, ζ, 0)": {"ζ = 0": [0, 0, 0, 32, 50, 50, 57, 61, 66, 67, 69, 79, 79, 84, 102, 102, 116, 122, 122, 131, 132, 133, 134, 135, 165, 172, 175, 182, 184, 190, 190, 201, 222, 235, 248, 250, 253, 260, 269, 269, 270, 270, 305, 327, 374, 380, 395, 397, 401, 401, 412, 414, 422, 430, 438, 444, 444, 459, 485, 487, 487, 487, 491, 501, 510, 511, 529, 531, 562, 566, 566, 575, 588, 588, 623, 641, 705, 740, 749, 753, 762, 769, 782, 784], "ζ = 1/4*": [13, 25, 38, 39, 44, 51, 57, 57, 57, 63, 66, 76, 79, 83, 102, 102, 121, 122, 123, 127, 132, 133, 135, 135, 166, 170, 173, 177, 190, 190, 190, 198, 225, 231, 251, 253, 255, 257, 262, 266, 270, 270, 311, 322, 378, 383, 389, 393, 401, 401, 412, 414, 426, 434, 435, 444, 444, 455, 485, 486, 487, 487, 495, 502, 511, 511, 527, 530, 563, 566, 568, 573, 588, 588, 627, 635, 710, 727, 750, 756, 767, 775, 778, 782], "ζ = 1/2": [23, 23, 39, 39, 47, 47, 51, 51, 54, 54, 74, 74, 89, 89, 102, 102, 122, 122, 125, 125, 132, 132, 133, 133, 168, 168, 173, 173, 190, 190, 192, 192, 228, 228, 254, 254, 254, 254, 261, 261, 270, 270, 315, 315, 384, 384, 390, 390, 401, 401, 412, 412, 430, 430, 444, 444, 444, 444, 485, 485, 487, 487, 501, 501, 511, 511, 526, 526, 566, 566, 569, 569, 589, 589, 629, 629, 715, 715, 758, 758, 769, 769, 780, 780]}, "(0, 0, ζ)": {"ζ = 0": [0, 0, 0, 32, 50, 50, 57, 61, 66, 67, 67, 79, 79, 87, 102, 102, 116, 122, 122, 131, 131, 132, 134, 135, 165, 172, 175, 175, 184, 190, 190, 201, 222, 235, 248, 250, 250, 260, 269, 269, 270, 270, 305, 327, 374, 380, 380, 397, 401, 401, 412, 412, 422, 430, 438, 444, 444, 459, 485, 487, 487, 491, 501, 501, 510, 511, 531, 562, 566, 566, 575, 588, 588, 623, 641, 691, 705, 705, 749, 749, 753, 762, 782, 784], "ζ = 1/4*": [26, 26, 43, 58, 58, 62, 68, 68, 70, 71, 79, 79, 97, 97, 108, 109, 118, 130, 133, 135, 148, 148, 154, 154, 158, 158, 177, 183, 196, 196, 198, 207, 212, 221, 227, 227, 249, 254, 254, 257, 276, 276, 294, 312, 379, 387, 387, 401, 401, 403, 411, 426, 435, 435, 444, 454, 454, 462, 481, 483, 498, 498, 522, 527, 530, 530, 549, 549, 561, 564, 570, 588, 588, 629, 651, 688, 706, 706, 744, 744, 756, 758, 775, 776], "ζ = 1/2": [42, 42, 58, 58, 64, 64, 68, 68, 78, 78, 80, 80, 114, 114, 117, 117, 122, 122, 132, 132, 163, 163, 164, 164, 178, 178, 182, 182, 200, 200, 200, 200, 218, 218, 222, 222, 253, 253, 261, 261, 262, 262, 270, 270, 393, 393, 393, 393, 403, 403, 415, 415, 453, 453, 459, 459, 469, 469, 471, 471, 509, 509, 511, 511, 550, 550, 556, 556, 569, 569, 583, 583, 616, 616, 672, 672, 715, 715, 733, 733, 757, 757, 767, 767]}}, "density_of_states": {"bin_width_cm-1": 40, "percent_of_modes": [2, 11, 5, 10, 9, 5, 8, 2, 0, 5, 6, 7, 6, 5, 6, 2, 1, 1, 5, 3]}, "mean_frequency_cm-1": 340, "mean_frequency_by_element_cm-1": {"Cu": 211, "As": 223, "O": 431}, "debye_temperature_of_the_mean_frequency_K": 652, "widest_gap_cm-1": 47, "branch_groups": [{"branches": 44, "range_cm-1": [0, 327], "kinetic_energy_percent": {"As": 42, "O": 35, "Cu": 23}}, {"branches": 32, "range_cm-1": [374, 691], "kinetic_energy_percent": {"O": 79, "As": 16}}, {"branches": 8, "range_cm-1": [705, 784], "kinetic_energy_percent": {"O": 90}}], "zero_point_energy_meV_per_atom": 63.2, "vibrational_free_energy_meV_per_atom": {"50 K": 63, "100 K": 60, "200 K": 48, "298 K": 27, "600 K": -71, "1000 K": -256}, "vibrational_entropy_J_per_K_mol_atoms": {"50 K": 2.9, "100 K": 7.6, "200 K": 16.2, "298 K": 23.2, "600 K": 38.2, "1000 K": 50.3}, "isochoric_heat_capacity_J_per_K_mol_atoms": {"50 K": 4.6, "100 K": 9.2, "200 K": 15.6, "298 K": 19.3, "600 K": 23.2, "1000 K": 24.3}, "isochoric_specific_heat_at_298_K_J_per_g_K": 0.487, "mean_on_site_force_constant_N_per_m": {"Cu": 238, "As": 356, "O": 218}, "rms_displacement_along_one_axis_at_298_K_Å": {"Cu": 0.116, "As": 0.121, "O": 0.138}, "rms_displacement_along_one_axis_at_0_K_Å": {"Cu": 0.046, "As": 0.045, "O": 0.065}, "rms_displacement_by_axis_at_298_K_Å": {"Cu": {"c": 0.075, "perpendicular to c": 0.132}, "As": {"c": 0.104, "perpendicular to c": 0.128}, "O": {"c": 0.089, "perpendicular to c": 0.157}}}, "measured": ["The measured highest Raman-active phonon that isn't an LO mode is 810 cm⁻¹, a fitted shoulder of a band at 780 cm⁻¹, by Raman spectroscopy, on small, aggregated crystals (Bahfenne et al., American Mineralogist, 2011).", "A measured frequency includes anharmonicity, which a harmonic one leaves out, and a mode that the measurement doesn't see can lie higher.", "Measured: highest zone-centre phonon 806.4 cm⁻¹ (tetragonal trippkeite (schafarzikite type), 295 K, Raman spectroscopy)."], "structure": {"cell": {"a": 8.683, "c": 5.543}, "sites": [["Cu", "4d", 0, 0.5, 0.25], ["As", "8h", 0.1587, 0.2035, 0], ["O", "8g", 0.2047, 0.7047, 0.25], ["O", "8h", 0.1222, 0.4039, 0]], "relaxed_in": "r²SCAN", "starting_structure": "a measured one from the Crystallography Open Database"}, "ground_state": {"method": "r²SCAN", "program": "dft", "energy_above_hull_meV_per_atom": 0, "magnetic_order": "ferromagnetic"}, "notes_on_the_results": {"notes": ["The optical frequencies at Γ are without the shift of the longitudinal modes, which takes none above the highest.", "The zone's boundary is listed only where a wave doubles the cell. The softest mode there has 43% of its kinetic energy on As, 35% on Cu and 22% on O, and moves the atoms mostly perpendicular to c. Cu moves furthest.", "The forces are those of its calculated ferromagnetic order at 0 K.", "The remaining notes are on the crystal's structure and ground state.", "Without a U, the gap in r²SCAN of a compound with moments on an open d shell can be several times too narrow."]}, "run_times": {"this_property": ["r²SCAN single point, 58 runs (spin-polarised): from 14 s (28 atoms, 64 k-points) to 4.7 min (56 atoms, 32 k-points) on 16 vCPUs, summing to 1.8 h.", "PBEsol+U single point, 2 runs (28 atoms, 24 k-points, spin-polarised): 26 to 29 s each on 4 vCPUs (Intel Xeon).", "PBEsol+U search for the lowest filling of the orbitals (28 atoms, 8 k-points, spin-polarised, light settings): 4.1 min on 4 vCPUs (Intel Xeon).", "PBEsol+U relaxation, 2 runs (28 atoms, spin-polarised): 20 s (90 k-points, 2 steps) and 21 s (24 k-points, 8 steps) on 16 vCPUs (Intel Xeon).", "PBEsol+U single point with band energies, 2 runs (28 atoms, 90 k-points, spin-polarised): 17 s (bands at 6 k-points) and 35 s (bands at 25 k-points) on 16 vCPUs (Intel Xeon).", "PBEsol+U DFPT permittivity and Born charges with their ground state (28 atoms, 54 k-points, 96-point k-mesh for the field's response in a reduced basis, spin-polarised): 10 min on 16 vCPUs (Intel Xeon).", "phonopy, phonon spectrum and thermal properties from given force constants (28 atoms): 6 s on 4 vCPUs (AMD EPYC).", "phonopy, phonon density of states from given force constants (28 atoms): 3 s on 4 vCPUs (AMD EPYC).", "phonopy, phonon dispersion from given force constants (28 atoms): 2 s on 4 vCPUs (AMD EPYC).", "Together these used 33 vCPU-hours."]}}